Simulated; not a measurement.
{"formula": "Rb3Ag2FeCl9", "space_group": "P-3m1", "property": "orbital make-up of the electronic states", "method": {"name": "r²SCAN+U+rVV10 (U = 2.5 eV on Fe), with Löwdin's projections of the states", "program": "our DFT code", "known_error": "In our tests on eleven compounds of Cr to Ni, VASP's U, which acts on other orbitals than our DFT code's, gave the d states 1 to 9 points more of the valence edge, in one made the lowest empty state another band's, and moved the d states' centre up by up to 0.4 eV and the anion's p down by up to 0.6 in the five where those were compared, while another choice of orbitals often changes a share by 10 to 60% of itself."}, "notes": ["Our DFT code projects the states on free atoms' orbitals, made orthogonal by Löwdin's method, and our own script averages over energy, so counts and shares are approximate.", "A shell's centre is the mean energy of the middle 80% of its filled states, over all its element's atoms, and its marks are the means around their 10% and 90% points. Its count includes its share of the bonds, so a formally empty shell has one too.", "Energies are from the Fermi level, and states are counted down to −12 eV, or −17 for Rb 4p and Cl 3p. A shell may have gaps between its marks, so its centre is a mean and needn't be a level. Weight in a distant band can pull a mark far out, and the centre too.", "The U lowers the filled states of the shell that it acts on and raises the empty ones, so these figures depend on its size.", "Densities of states are of both spins, and are converged to about 5%, except beside narrow peaks and in dips. Those at the Fermi level are averaged over about 0.1 eV, so beside a steep edge they take in its tail.", "The empty d shell of Rb isn't projected on, though those of Ca, Sr and Ba are. So the other atoms' figures take in part of that weight, and can read up to about a fifth higher than they would beside one of those three.", "The rest of the states lies in shells that aren't named, such as most elements' outer s, or in no orbital, as between the atoms. Most metals' empty p shells aren't projected on, so their neighbours' counts and shares take in part of that weight.", "These states are calculated without spin–orbit coupling, which would split Rb 4p.", "The remaining notes are on the crystal's structure and ground state.", "r²SCAN+U+rVV10 can choose the wrong magnetic order, or give one to a crystal that really has none."], "caution": "The crystal's structure or ground state is in some doubt; see the notes after the results.", "structure": {"cell": {"a": 7.122, "c": 8.756}, "sites": [["Rb", "1a", 0, 0, 0], ["Rb", "2d", "1/3", "2/3", 0.322], ["Ag", "2d", "1/3", "2/3", 0.8308], ["Fe", "1b", 0, 0, 0.5], ["Cl", "3e", 0.5, 0, 0], ["Cl", "6i", 0.1589, 0.8411, 0.6566]], "relaxed_in": "r²SCAN+U+rVV10 (U = 2.5 eV on Fe)", "starting_structure": "a calculated one from the Alexandria database"}, "values": {"filled_shells": {"Rb 4p": {"electrons_per_atom": 6.0, "centre_eV": -9.9, "lower_mark_eV": -10.0, "upper_mark_eV": -9.8}, "Ag 4d": {"electrons_per_atom": 9.7, "centre_eV": -3.21, "lower_mark_eV": -4.8, "upper_mark_eV": -1.4}, "Fe 3d": {"electrons_per_atom": 5.8, "centre_eV": -6.79, "lower_mark_eV": -7.4, "upper_mark_eV": -2.9}, "Cl 3p": {"electrons_per_atom": 5.6, "centre_eV": -2.77, "lower_mark_eV": -4.9, "upper_mark_eV": -1.5}}, "states_at_the_fermi_level_per_eV_per_atom": 0.11, "mean_states_per_eV_per_atom_in_ranges_from_the_fermi_level": {"−1.5 to 0 eV": 0.25, "−0.3 to 0 eV": 0.11, "0 to 0.3 eV": 0.17, "0 to 1.5 eV": 0.26}, "shares_at_the_fermi_level_percent": {"Cl 3p": 58, "Ag 4d": 38, "Fe 3d": 1, "the rest": 3}, "states_at_the_fermi_level_per_eV_per_atom_of_its_element": {"Ag 4d": 0.32, "Fe 3d": 0.01, "Cl 3p": 0.11}}, "ground_state": {"method": "r²SCAN+U+rVV10", "program": "our DFT code", "energy_above_hull_meV_per_atom": 11, "magnetic_order": "ferromagnetic"}, "notes_on_the_results": {"notes": ["Within 1.5 eV of the Fermi level the density of states, per eV and atom and averaged over about 0.1 eV, is highest (1.17) at the lower end of that range. Unaveraged, it is under 0.002, as in a gap or a very light band, from about +0.42 to +0.67 eV.", "The remaining notes are on the crystal's structure and ground state.", "The Fe ions lie on a symmetry axis and, by a rough count from the net moment, may have their d level partly filled. Uniform strains that split it led to no clearly lower state, but no run started from a Jahn–Teller distortion that alternates from ion to ion. So r²SCAN+U+rVV10 could have missed a gap that needs such a distortion, or an order of the orbitals or charges.", "The electrons with a U may settle in several states, and this is the lowest that a search found in this cell.", "The crystal comes out as a metal with its U, which suits insulators: a U favours moments, and an order of charges or orbitals that would open a gap can be missed."]}, "run_times": {"this_property": ["Our DFT code, r²SCAN+U+rVV10 single point with density of states (15 atoms, 144 k-points, 968-point k-mesh for the density of states, spin-polarised): 81 s on 16 vCPUs (Intel Xeon)."]}}